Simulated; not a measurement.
{"formula": "NaNb13O33", "space_group": "C2/m", "property": "band gap under pressure", "method": {"name": "r²SCAN, from cells of slightly less and more volume with the shape and atoms relaxed, at 0 K", "program": "dft", "known_error": "In our tests of r²SCAN on nine mostly stiff crystals without moments, the gap's dE/d ln V was on average 1.0 eV from the measured one and its dE/dP 7 meV per GPa, though a soft crystal's error per GPa can be many times that."}, "notes": ["The remaining notes are on the crystal's structure and ground state.", "The gap in r²SCAN is typically 20 to 30% too narrow, by our tests."], "caution": "Some of these results are doubtful; see the notes after them.", "values": {"gap_slope_with_pressure_meV_per_GPa": null, "gap_slope_with_log_volume_eV": null, "least_direct_gap_slope_with_log_volume_eV": null, "hydrostatic_bulk_modulus_GPa": 164}, "structure": {"cell": {"a": 22.539, "b": 3.815, "c": 15.443, "beta": 91.57}, "sites": [["Na", "2a", 0, 0, 0], ["Nb", "2d", 0, 0.5, 0.5], ["Nb", "4i", 0.208, 0, 0.1262], ["Nb", "4i", 0.2756, 0, 0.3627], ["Nb", "4i", 0.3445, 0, 0.5948], ["Nb", "4i", 0.3634, 0, 0.0313], ["Nb", "4i", 0.4129, 0, 0.8237], ["Nb", "4i", 0.4299, 0, 0.2711], ["O", "2c", 0, 0, 0.5], ["O", "4i", 0.0706, 0, 0.747], ["O", "4i", 0.1102, 0, 0.1636], ["O", "4i", 0.1527, 0, 0.9971], ["O", "4i", 0.1798, 0, 0.4004], ["O", "4i", 0.233, 0, 0.2359], ["O", "4i", 0.249, 0, 0.6375], ["O", "4i", 0.2775, 0, 0.0691], ["O", "4i", 0.3047, 0, 0.4736], ["O", "4i", 0.3181, 0, 0.8884], ["O", "4i", 0.3469, 0, 0.3053], ["O", "4i", 0.371, 0, 0.7127], ["O", "4i", 0.4009, 0, 0.1331], ["O", "4i", 0.4178, 0, 0.5482], ["O", "4i", 0.4311, 0, 0.9543], ["O", "4i", 0.4653, 0, 0.3799], ["O", "4i", 0.488, 0, 0.7906]], "relaxed_in": "r²SCAN", "starting_structure": "a calculated one from the Materials Project"}, "ground_state": {"method": "r²SCAN", "program": "dft", "energy_above_hull_meV_per_atom": 8, "band_gap_eV": 2.26, "magnetic_order": "none"}, "notes_on_the_results": {"notes": ["With 2% less and more volume (steps of 0.02 in ln V), and the shape and atoms relaxed, the pressure changes by +3.45 and −3.11 GPa, which is a bulk modulus of 164 GPa. Each 1% of volume changes a by 0.37%, b by 0.26% and c by 0.36%, and the angles too.", "The r²SCAN gap changes by −24 meV when squeezed and by +40 meV when stretched. Those make no single slope. The squeezed side alone gives a dE/d ln V of 1.21 eV and the stretched side 1.99, and neither counts as a result.", "The least direct gap changes by +40 meV when squeezed and by −18 meV when stretched. Those make no single slope. The squeezed side alone gives a dE/d ln V of −1.99 eV and the stretched side −0.92, and neither counts as a result.", "Its elastic constants didn't settle whether the structure is mechanically stable, and these results are for it with its symmetry kept."]}, "run_times": {"this_property": ["r²SCAN relaxation in a fixed cell, 9 runs (47 atoms, 80 k-points): from 36 s (1 step) to 3.4 min (7 steps) on 16 vCPUs, summing to 20 min.", "r²SCAN single point with band energies, 3 runs (47 atoms, 20 k-points, bands at 30 k-points): 22 to 30 s each on 16 vCPUs (Intel Xeon), summing to 82 s.", "Together these used 5.6 vCPU-hours."]}}